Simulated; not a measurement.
{"formula": "MnRh4Al3", "space_group": "Pmmm", "property": "relaxed structure and formation energy", "method": {"name": "r²SCAN", "program": "dft", "known_error": "On magnetic metals in our tests, it missed measured formation enthalpies by 0.08 eV per atom and volumes by 2% on average. Its competing phases and elements may have used one too. Put on one zero, their energies agreed within 0.13 meV per atom in nine of ten, but about one magnetic run in fifty ended in another state."}, "notes": ["A learned potential took the relaxation's first steps, and DFT finished it. No distortion of lower symmetry was looked for, except any that an order of spins or orbitals brings, so the crystal may be unstable against one.", "The hull is built from a list of measured and predicted phases of these elements, in the same method. Most of those were relaxed by a learned potential and then loosely by DFT, which in a few left the potential's cell as it was.", "In our tests the cohesive energies of 22 transition metals missed by 0.4 eV per atom on average, and a compound carries its elements' errors in proportion.", "The states at the Fermi level are averaged over about 0.1 eV.", "A label such as Rh1 counts that element's sites, in the structure's order.", "The formation energy is relative to antiferromagnetic δ-Mn (lower in r²SCAN than its usual form), fcc Rh and fcc Al.", "r²SCAN can give a metal moments that are too large, or that the real one lacks, and can choose the wrong order."], "caution": "Some of these results are doubtful; see the notes after them.", "structure": {"cell": {"a": 2.996, "b": 4.233, "c": 8.457}, "sites": [["Mn", "1a", 0, 0, 0], ["Rh", "1f", 0.5, 0.5, 0], ["Rh", "1h", 0.5, 0.5, 0.5], ["Rh", "2s", 0.5, 0, 0.257], ["Al", "1c", 0, 0, 0.5], ["Al", "2r", 0, 0.5, 0.2473]], "relaxed_in": "r²SCAN", "before_relaxation": {"source": "a calculated one from the Alexandria database", "space_group": "Pmmm", "cell": {"a": 3.014, "b": 4.263, "c": 8.518}, "sites": [["Mn", "1a", 0, 0, 0], ["Rh", "1f", 0.5, 0.5, 0], ["Rh", "1h", 0.5, 0.5, 0.5], ["Rh", "2s", 0.5, 0, 0.256], ["Al", "1c", 0, 0, 0.5], ["Al", "2r", 0, 0.5, 0.2468]]}}, "values": {"formation_energy_eV_per_atom": -1.017, "energy_above_hull_meV_per_atom": 9, "cohesive_energy_eV_per_atom": 5.49, "band_gap_eV": 0.0, "states_at_fermi_level_per_eV_per_atom": 0.2, "unenhanced_sommerfeld_coefficient_mJ_per_K2_per_mol_of_atoms": 0.46, "density_g_per_cm3": 8.48, "volume_Å3_per_atom": 13.41, "magnetic_order": "ferromagnetic", "kind_of_order_is_decided_in_this_method": true, "net_moment_μB_per_formula_unit": 4.57, "dimensions_of_bonding": 3, "is_polar": false, "nearest_neighbours_Å": {"Rh–Al": 2.54, "Mn–Rh": 2.59}, "neighbours": {"Mn": "8 Rh (4 at 2.59 and 4 at 2.64 Å), 4 Al at 2.98 Å and 2 Mn at 3.00 Å", "Rh1": "4 Al at 2.57 Å, 4 Mn at 2.59 Å and 6 Rh (2 at 3.00 and 4 at 3.03 Å)", "Rh2": "8 Al (4 at 2.59 and 4 at 2.61 Å) and 6 Rh (4 at 2.95 and 2 at 3.00 Å)", "Rh3": "6 Al (2 at 2.54 and 4 at 2.59 Å), 2 Mn at 2.64 Å and 6 Rh (2 at 2.95, 2 at 3.00 and 2 at 3.03 Å)", "Al1": "8 Rh (4 at 2.54 and 4 at 2.59 Å) and 6 Al (2 at 3.00 and 4 at 3.01 Å)", "Al2": "8 Rh (2 at 2.57, 4 at 2.59 and 2 at 2.61 Å), 2 Mn at 2.98 Å and 4 Al (2 at 3.00 and 2 at 3.01 Å)"}, "lowest_mixture_of_other_formulas": [{"formula": "MnRh6Al5", "space_group": "Cmmm", "share_of_atoms": 0.5, "formation_energy_eV_per_atom": -1.078, "structure_is_from": "Alexandria"}, {"formula": "MnRh3Al2", "space_group": "P-3m1", "share_of_atoms": 0.5, "formation_energy_eV_per_atom": -0.97, "structure_is_by_analogy": true}], "energy_above_that_mixture_meV_per_atom": 7}, "notes_on_the_results": {"notes": ["The crystal lies 9 meV per atom above another structure of this formula, one built by analogy with a form of LiRh₄Al₃, in space group I4/mmm. That structure has a formation energy of −1.026 eV per atom and 13.4 Å³ per atom, and is listed with 8 atoms in its primitive cell. On its own mesh of k-points, that structure's gap is zero in r²SCAN.", "The relaxed crystal is itself among the listed phases, one from Alexandria.", "A non-collinear magnetic order, of which none was calculated, is likely to be lower."]}, "run_times": {"relaxation_and_ground_state": ["The learned potential PET-OMat, first guess at the structure, which DFT may not use (8 atoms): 8 s on 4 vCPUs (Intel Xeon).", "r²SCAN single point, 7 runs (8 atoms, spin-polarised): from 10 s (80 k-points) to 19 s (512 k-points, light settings) on 4 vCPUs (AMD EPYC), summing to 97 s.", "r²SCAN single point, 14 runs (spin-polarised): from 10 s (16 atoms, 224 k-points, light settings) to 92 s (32 atoms, 240 k-points) on 16 vCPUs (AMD EPYC), summing to 5.2 min.", "r²SCAN relaxation, 4 runs (spin-polarised): from 11 s (8 atoms, 378 k-points, 5 steps) to 58 s (32 atoms, 96 k-points, 5 steps) on 16 vCPUs (AMD EPYC), summing to 2.0 min.", "r²SCAN single point (8 atoms, 420 k-points, spin-polarised, light settings): 42 s on 4 vCPUs (AMD EPYC).", "r²SCAN single point with band energies (8 atoms, 960 k-points, bands at 366 k-points, spin-polarised): 17 s on 16 vCPUs (AMD EPYC).", "Together these used 2.2 vCPU-hours."]}}